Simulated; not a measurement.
{"formula": "Ba6Pt2Zn", "space_group": "P-31m", "property": "orbital make-up of the electronic states", "method": {"name": "r²SCAN, with Löwdin's projections of the states", "program": "our DFT code", "known_error": "In our tests on 61 crystals, our DFT code and VASP agreed within 0.05 eV on a centre and 1 point on a share nine times in ten, but another choice of orbitals often changes a share by 10 to 60% of itself, and typically moves a centre by 0.1 eV, or by 0.3 for an early metal's d and 0.7 for a metal's p."}, "notes": ["Our DFT code projects the states on free atoms' orbitals, made orthogonal by Löwdin's method, and our own script averages over energy, so counts and shares are approximate.", "A shell's centre is the mean energy of the middle 80% of its filled states, over all its element's atoms, and its marks are the means around their 10% and 90% points. Its count includes its share of the bonds, so a formally empty shell has one too.", "In our tests against measurement (in arXiv:1505.05245 and arXiv:2007.11150), r²SCAN put the d states of Zn and Cd 1.6 to 3.2 eV too high.", "Energies are from the Fermi level, and states are counted down to −12 eV, or −17 for Ba 5p and Zn 3d. A shell may have gaps between its marks, so its centre is a mean and needn't be a level. Weight in a distant band can pull a mark far out, and the centre too.", "Densities of states are of both spins, and are converged to about 5%, except beside narrow peaks and in dips. Those at the Fermi level are averaged over about 0.1 eV, so beside a steep edge they take in its tail.", "The rest of the states lies in shells that aren't named, such as most elements' outer s, or in no orbital, as between the atoms. Most metals' empty p shells aren't projected on, so their neighbours' counts and shares take in part of that weight.", "The empty d shell of Ba is projected on for the shares, and not for the counts.", "The d shell of Ba is wide enough to take in part of the neighbours' states, so its weight at the Fermi level can be too high.", "These states are calculated without spin–orbit coupling, which would split Ba 5p and Pt 5d."], "caution": "The crystal's structure or ground state is in some doubt; see the notes after the results.", "structure": {"cell": {"a": 8.002, "c": 7.606}, "sites": [["Ba", "6k", 0.35, 0, 0.231], ["Pt", "2c", "1/3", "2/3", 0], ["Zn", "1b", 0, 0, 0.5]], "relaxed_in": "r²SCAN", "starting_structure": "a calculated one from the Alexandria database"}, "values": {"filled_shells": {"Ba 5p": {"electrons_per_atom": 6.0, "centre_eV": -14.36, "lower_mark_eV": -14.6, "upper_mark_eV": -14.2}, "Pt 5d": {"electrons_per_atom": 9.5, "centre_eV": -3.03, "lower_mark_eV": -3.2, "upper_mark_eV": -2.9}, "Zn 3d": {"electrons_per_atom": 10.0, "centre_eV": -7.4, "lower_mark_eV": -7.4, "upper_mark_eV": -7.4}}, "states_at_the_fermi_level_per_eV_per_atom": 0.46, "mean_states_per_eV_per_atom_in_ranges_from_the_fermi_level": {"−1.5 to 0 eV": 0.59, "−0.3 to 0 eV": 0.6, "0 to 0.3 eV": 0.56, "0 to 1.5 eV": 1.31}, "shares_at_the_fermi_level_percent": {"Ba 5d": 67, "Pt 5d": 1, "the rest": 31}, "states_at_the_fermi_level_per_eV_per_atom_of_its_element": {"Ba 5d": 0.47, "Pt 5d": 0.03, "Zn 3d": 0.001}}, "ground_state": {"method": "r²SCAN", "program": "our DFT code", "energy_above_hull_meV_per_atom": 36, "magnetic_order": "ferromagnetic"}, "notes_on_the_results": {"notes": ["Within 1.5 eV of the Fermi level the density of states, per eV and atom and averaged over about 0.1 eV, is highest (2.16) at +0.70 eV. Unaveraged, it is under 0.002, as in a gap or a very light band, from about −2.83 to −1.28 eV.", "The remaining notes are on the crystal's structure and ground state.", "DFT often gives a metal weak moments that the real one lacks, so this one's may not be real."]}, "run_times": {"this_property": ["Our DFT code, r²SCAN single point with density of states, 8 runs (9 atoms, 900-point k-mesh for the density of states, spin-polarised): from 64 s (5×5×5 k-mesh) to 2.4 min (448 k-points) on 16 vCPUs (AMD EPYC), summing to 13 min.", "Of these, the runs added for the analysis of the shells (methods run: r²SCAN) used 1.8 vCPU-hours.", "Of these, the runs added for the analysis of the Fermi level (methods run: r²SCAN) used 99 vCPU-minutes.", "A calculation may also rest on runs that weren't added for it."]}}